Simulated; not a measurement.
{"formula": "CsPd(SO4)2", "space_group": "P-1", "property": "electric field gradients and quadrupole couplings", "method": {"name": "r²SCAN", "program": "dft", "known_error": "In our tests on 74 crystals, none a known magnet or with a U, 83 quadrupole couplings lay typically 10% from the measured ones, but small ones can be far off, and in four salts with nearly degenerate d orbitals Fe's Mössbauer splittings were mostly 1.6 to 3 times too large."}, "notes": ["The gradients are for atoms at rest. Vzz is the tensor's principal value of largest size. A coupling is the size of eQVzz/h, for the isotope's tabulated quadrupole moment Q (Stone, IAEA, INDC(NDS)-0833, 2021). A site's number counts its element's sites in the structure's order.", "The gradients are those of the magnetic state, whose order, uneven filling of the orbitals or slight distortion can give a site a gradient or an asymmetry that the structure's symmetry forbids. Where it makes a site's atoms differ, the largest is given. An NQR line leaves out the hyperfine field of that order, which would split it.", "The remaining notes are on the crystal's structure and ground state.", "r²SCAN can choose the wrong magnetic order, or give one to a crystal that really has none."], "caution": "Some of these results are doubtful; see the notes after them.", "values": {"sites": {"Cs": {"Vzz_1e21_V_per_m2": -3.67, "asymmetry": 0.93, "isotope": "133Cs", "quadrupole_coupling_size_MHz": 0.304, "highest_NQR_line_MHz": 0.059}, "Pd": {"Vzz_1e21_V_per_m2": null}, "S": {"Vzz_1e21_V_per_m2": -4.36, "asymmetry": 0.91, "isotope": "33S", "quadrupole_coupling_size_MHz": 7.32, "highest_NQR_line_MHz": 4.14}, "O1": {"Vzz_1e21_V_per_m2": 13.1, "asymmetry": 0.48, "Vzz_axis": "at 16° to its shortest bond (to S)", "isotope": "17O", "quadrupole_coupling_size_MHz": 8.13, "highest_NQR_line_MHz": 2.34}, "O2": {"Vzz_1e21_V_per_m2": 13.0, "asymmetry": 0.46, "Vzz_axis": "at 15° to its shortest bond (to S)", "isotope": "17O", "quadrupole_coupling_size_MHz": 8.07, "highest_NQR_line_MHz": 2.33}, "O3": {"Vzz_1e21_V_per_m2": 11.9, "asymmetry": 0.16, "Vzz_axis": "towards a neighbouring S", "isotope": "17O", "quadrupole_coupling_size_MHz": 7.38, "highest_NQR_line_MHz": 2.2}, "O4": {"Vzz_1e21_V_per_m2": 11.7, "asymmetry": 0.15, "Vzz_axis": "towards a neighbouring S", "isotope": "17O", "quadrupole_coupling_size_MHz": 7.22, "highest_NQR_line_MHz": 2.15}}}, "structure": {"cell": {"a": 4.225, "b": 5.166, "c": 9.198, "alpha": 77.67, "beta": 89.74, "gamma": 75.53}, "sites": [["Cs", "1a", 0, 0, 0], ["Pd", "1g", 0, 0.5, 0.5], ["S", "2i", 0.4599, 0.6268, 0.7246], ["O", "2i", 0.2165, 0.7293, 0.5903], ["O", "2i", 0.2418, 0.5746, 0.3193], ["O", "2i", 0.3302, 0.4687, 0.8487], ["O", "2i", 0.4515, 0.1355, 0.2474]], "relaxed_in": "r²SCAN", "starting_structure": "a calculated one from the Alexandria database"}, "ground_state": {"method": "r²SCAN", "program": "dft", "energy_above_hull_meV_per_atom": 33, "magnetic_order": "ferromagnetic", "kind_of_order_is_decided_in_this_method": false}, "notes_on_the_results": {"notes": ["In 10²¹ V/m², Vzz comes out as −23.3 (asymmetry 0.45) at Pd. That isn't given as a value, since it's what is left of large parts that cancel, on which our codes have disagreed.", "By Löwdin's projections, O1's p orbital along the axis of Vzz holds 1.43 electrons, and the two across it 1.74 each on average; O2's p orbital along the axis of Vzz holds 1.43 electrons, and the two across it 1.73 each on average; O3's p orbital along the axis of Vzz holds 1.45 electrons, and the two across it 1.73 each on average. These counts move charge from anions to cations, so they compare only between sites with like neighbours, and to about 0.03 electron. In our tests such counts followed large changes of a gradient, but not always those of about 10%.", "Where the asymmetry is near 1, Vzz's sign and axis say little.", "The remaining notes are on the crystal's structure and ground state.", "The crystal lies 33 meV per atom above another structure of this formula, one from Alexandria in space group C2/m.", "The magnetic order is undecided, since the lowest states are too close to rank with confidence.", "Without a U, the gap in r²SCAN of a compound with moments on an open d shell can be several times too narrow."]}, "run_times": {"this_property": ["r²SCAN single point with electric field gradients (12 atoms, 216 k-points, spin-polarised): 39 s on 16 vCPUs (Intel Xeon).", "r²SCAN single point (12 atoms, 216 k-points, spin-polarised): 53 s on 16 vCPUs (Intel Xeon).", "Together these used 25 vCPU-minutes."]}}